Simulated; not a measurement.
{"formula": "CaYCu4", "space_group": "Imm2", "property": "optical response and colour of a metal", "method": {"name": "r²SCAN", "program": "dft", "known_error": "In our tests on 21 metals, its reflectance near 633 nm missed the measured one by 4 percentage points in the median, but by 19 to 28 in copper, TiN and AuAl₂, and in an earlier test by 38 in VN."}, "notes": ["The spectrum is that of independent particles, without local fields or spin–orbit coupling. The free electrons' damping isn't calculated, but taken as 0.1 eV. The transitions between bands are smeared by 0.1 eV, and their lifetimes, which would smooth peaks and dips, are left out.", "A reflectance is a flat surface's at normal incidence, and the colour is that of its mirror reflection in daylight. They and ε are means over polarisations. The film is free-standing and has that mean ε, and the sunlight is AM1.5G. The sphere is far smaller than the wavelength, and a value for a range is a mean over photon energy.", "r²SCAN puts the filled d bands of Cu too high, so any transitions from them begin too low, in a true metal by some tenths of an eV.", "The lowest plasmon is taken as the first energy at which ε₁ rises through zero with an ε₂ under 2, or under 5 if that zero is sharp. The strongest peak of energy loss can lie far higher. Over 8 eV ε₁ often grazes zero, so the plasmon can be many eV wide, and another zero could have counted. Its energy hasn't been tested against measurement."], "values": {"unscreened_plasma_energy_of_free_electrons_eV": 4.44, "least_unscreened_plasma_energy_over_polarisations_eV": 3.83, "polarisation_of_plasmon_and_onset": "along a", "lowest_plasmon_eV": 12.13, "interband_onset_eV": null, "reflectance_percent": {"450 nm": 52, "550 nm": 61, "633 nm": 67, "650 nm": 67}, "permittivity_at_633_nm": {"ε1": -11, "ε2": 15}, "interband_ε2": {"0.5 eV": 93, "0.75 eV": 40, "1 eV": 33, "1.25 eV": 29, "1.5 eV": 22, "2 eV": 14, "3 eV": 9.2, "5 eV": 4.5}, "plasmonic_quality_−ε1/ε2_at_633_nm": 0.7, "colour_CIELAB": {"L*": 83, "a*": 2, "b*": 9, "C*": 9}, "sunlight_absorbed_by_an_opaque_piece_percent": 34, "daylight_through_a_10_nm_film_percent": 33, "width_of_hyperbolic_range_eV": 0.0, "absorption_of_a_small_sphere_in_water_um2_per_um3": {"400 to 700 nm": 23, "700 to 1350 nm": 4.7}, "mean_interband_ε2_from_800_to_2500_nm": 38}, "structure": {"cell": {"a": 4.255, "b": 6.962, "c": 7.258}, "sites": [["Ca", "2a", 0, 0, 0], ["Y", "2b", 0, 0.5, 0.0931], ["Cu", "4d", 0, 0.1871, 0.3851], ["Cu", "4d", 0, 0.3052, 0.7124]], "relaxed_in": "r²SCAN", "starting_structure": "a calculated one, made by putting other elements into a structure from the Materials Project or the Crystallography Open Database and relaxing it with the learned potential PET-OMat"}, "ground_state": {"method": "r²SCAN", "program": "dft", "energy_above_hull_meV_per_atom": 22, "magnetic_order": "none"}, "notes_on_the_results": {"notes": ["The free electrons' plasma energy is 4.44 eV (5.3 along a, 3.8 along b and 4.0 along c). The plasmon is given for light polarised along a, where the crystal conducts best. With the transitions between bands, the lowest plasmon lies at 12.13 eV, where that polarisation's ε₁ rises through zero and ε₂, with the free electrons' part, is 0.72.", "For light polarised along a, the ε₂ of the transitions between bands is already over 1 at 0.3 eV, the lowest energy that is looked at, so no onset is given. A clear window, in which it stays under 1 just above the plasmon, is looked for only where the plasmon lies under 5 eV.", "At 633 nm, by axis, ε is −12 + 9.5i along a, −6.6 + 16i along b and −13 + 20i along c. Depending on the polarisation, it reflects 73% along a, 60% along b and 68% along c, a contrast of 14 points by the unrounded values.", "The absorption of a small sphere of it in water has no strong, clear peak between 0.5 and 5 eV, but rises to 117 μm² per μm³ by 5 eV. The sphere's plasmon needs ε₁ near −3.5 and a small ε₂."]}, "run_times": {"this_property": ["r²SCAN single point with independent-particle optics (6 atoms, 576 k-points, 288-point k-mesh for the optics, 93 bands, k·p interpolation between the k-points): 83 s on 4 vCPUs (AMD EPYC)."]}}